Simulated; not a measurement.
{"film": "amorphous In–Ga–Zn oxide (In:Ga:Zn = 4:1:1)", "defect": "one H in an oxygen vacancy", "series": "Single H atoms in oxygen vacancies in amorphous In–Ga–Zn oxide (In:Ga:Zn = 4:1:1), from site to site", "method": "Plane-wave PAW DFT in our DFT code, at the one k-point (¼, ¼, ¼) and at the film's own fixed lattice. r²SCAN found the structures, with the middle of a smooth cutoff at 330 eV in the searches and then at 540 eV. HSE06, DD-PBE0 and HISS are single points at those structures, at 510 eV. DD-PBE0 has 1/ε∞ = 0.257 of exact exchange, by the film's calculated ε∞, and HISS is a double range-separated hybrid. An even number of electrons was relaxed without spin, and then tested for a lower magnetic state in r²SCAN, but in the hybrids only at saddles with a narrow gap. \"HSE06, relaxed\" is no single point, but has each structure converged again in HSE06. At each charge DFT relaxed starting structures about the site, and for a full shell that stayed there a learned potential proposed more. The lowest form at the site was taken, which needn't be the lowest in the cell. Where hops were searched, it then settled, step by step, into any lower minimum that it reaches with its electrons kept, either over less than 0.2 eV or, if that minimum is no hop away, by a way no higher than its lowest hop. Values are for the settled form unless they say otherwise. Only forms with the H on metal were searched, and a hydroxyl beside trapped electrons may lie lower. Further electrons count as the defect's if a metal within 4.2 Å of the H has a good share of them, so their trap may be a new bond beside it. Some starts at −1 moved metals or an O by 1 to 3 Å to make room for one, and how fast such a form arises is unknown. The learned potential followed up only the first round of those starts, and only where that gave a new or lower form. A formation energy has the Fermi level at the conduction edge, counts O from ½O₂ and H from ½H₂ at rest, and has Kumagai and Oba's correction for a charge's images. A level (q/q′) is the Fermi level at which those charges tie. Levels are counted from the same method's conduction edge in the perfect cell, with its atoms at rest, so a negative one is in the gap and a positive one in the band. That edge is at Γ, from a 2×2×2 mesh. Electrons that spread over more than a quarter of the atoms are the band's, and give no value. Atoms' shares and charges, lengths and harmonic wavenumbers are r²SCAN's. A free energy adds the ideal gas and three modes for each atom that comes or goes, and no other change in the film's vibrations or edges. To see whether the glass itself had relaxed, each full shell's form was undone, with any missing O put back in the best of up to 25 holes. A form one hop away wasn't, and may include such a gain. It's the end of one of the lowest few hops, and others may end lower. In, Ga and Zn count as bonded to O within 2.65, 2.35 and 2.5 Å, and to H within 2.45, 2.2 and 2.25. A bond to O is broken or made if it passes that by 0.15 Å on both sides. Coordinates are in Å from the O, the vacant site, the H or the middle of two H.", "film's_making": "The film is modelled by 7 cubic, periodic and stoichiometric cells of 174 atoms, with no surface and no hydrogen of their own. A learned potential cooled each from a melt, at 10 K/ps from 1,900 to 700 K, at no pressure. 1 more of this film's cells was dropped for beginning to crystallise. r²SCAN relaxed the cells to zero pressure, though a cube keeps a shear stress of about 1 GPa, and aged them: it put a vacancy (neutral, and +2) or a proton at each O, or a hydride beside each metal atom, relaxed, undid that and relaxed again, and kept any form that was over 0.04 eV lower with no O–O or metal–metal bond. A wider search can still find lower ones. A sputtered or ALD film isn't made so, and its structure may differ.", "known_errors": "At 34 sites r²SCAN's search was repeated with twice the effort and another seed. Of their 60 forms, 49 kept their energy within 0.05 eV. Seven came out lower, by up to 0.4 eV (about 30% of r²SCAN's gap), and four higher, by up to 0.75. Forms in five compositions were relaxed again in cells eight times as large, in r²SCAN at the lower cutoff and with no new search. Some bare vacancies then gave their electrons to the band, and fell by 0.4 to 1.5 eV (30% of r²SCAN's gap or more), so the small cell can hold forms that a film wouldn't. They were all three neutral ones whose filled level lay within 0.3 eV of the conduction edge, three of 13 from there to 0.7, and seven of nine at +1 within 0.6, but none of 13 deeper forms. With electrons kept at the defect, 39 levels moved by 0.05 eV (root mean square; 4% of that gap), and 81 formation energies by 0.06, but 20 others, in which more than five atoms move over 0.5 Å, by 0.18 (15%). At the same structures, 16 r²SCAN levels differed in VASP by 0.04 eV, and 40 formation energies by 0.07 (root mean squares; 3 and 5% of the gap). From each method's conduction edge, 29 levels lay on average 0.57 eV higher in r²SCAN than in the RPA with G₀W₀'s edge, and 0.40 higher in HSE06 (19 and 14% of G₀W₀'s gap). DD-PBE0's and HISS's differed from the RPA's by 2 and 5% of it (root mean squares), though their gaps are 17% wider. Those tests were made before starts that rearrange the film were added at −1. With about twice the starts, that form's energy then stayed within 0.05 eV at 11 of 16 sites, fell at two, by up to 0.7 eV (about half of r²SCAN's gap), and rose at three, by up to 0.5. In cells eight times as large, 20 forms with two electrons trapped beside one H were relaxed again too. Five of the nine whose filled level lay over r²SCAN's conduction edge or within 0.3 eV of it gave them to the band, but none of 11 deeper ones. With their electrons kept, their levels moved by 0.05 eV (root mean square; 3% of r²SCAN's gap). ", "lab_check": "We found no measured thermodynamic level or formation energy of this defect in an amorphous film, so those and their trends with composition are unchecked. In crystalline ZnO, r²SCAN makes H on an O site a shallow donor, as is observed. Five of hydrogen's harmonic wavenumbers in crystalline ZnO and In₂O₃ were 5.3% from measured ones in r²SCAN (root mean square, with the stretches' anharmonicity taken out), which just misses our bar of 5%. This defect's two were 8% low and 5% high. HSE06's gap of amorphous InGaZnO₄ is 21% under measured ones, and DD-PBE0's and HISS's are 8 to 9% over.", "cell": {"atoms": "In48 Ga12 Zn12 O102", "side_Å": 13.17, "film's_density_g/cm³": 6.37}, "site": "cell 6, site 173 (In2GaZn), an O that was chosen at random, apart from its cell's others", "that_O_in_the_perfect_film": {"its_metals_(and_how_many_O_each_has)": "Ga at 1.89 Å (4 O), Zn at 2.08 Å (4 O), In at 2.17 Å (6 O), In at 2.36 Å (5 O)", "Bader_charge_e": -1.29, "electron's_potential_energy_over_the_mean_at_O_eV": -0.25, "atoms_within_3.5_Å_xyz": "O 0.00 0.00 0.00; Ga 0.28 -0.53 -1.79; Zn 1.62 0.20 1.29; In -1.04 -1.40 1.29; In -0.30 2.18 -0.87; O 0.91 1.18 -2.17; O 0.23 -0.35 2.76; O -1.41 -2.70 -0.33; O -1.38 -0.58 -2.69; O 2.66 -1.42 1.02; O -2.39 1.88 -1.06; O 1.64 -1.66 -2.22; O -1.70 1.95 2.16; O -3.07 -0.41 1.38"}, "cell's_gap_eV": {"r²SCAN": 1.11, "HSE06": 2.15, "DD-PBE0": 2.91, "HISS": 3.1, "HSE06, relaxed": 2.23}, "calculated_static_permittivity_in_the_correction": 14.0, "charges": [{"charge": "+1", "starting_structures": "28", "hydrogen_is": "H on metal", "hydrogen": [{"nearest_O_Å": 2.639, "its_metals": "Ga at 1.65 Å (3 O), In at 2.09 Å (5 O)", "Bader_charge_e": -0.48}], "from_the_chosen_site_Å": 0.46, "film's_change": {"furthest_move": "Zn by 0.41 Å"}, "atoms_within_3.5_Å_xyz": "H 0.00 0.00 0.00; Ga 0.32 -0.13 -1.62; In -0.95 -1.08 1.51; O 1.04 1.56 -1.85; O -1.36 -2.29 -0.15; Zn 2.09 0.62 1.64; O 0.40 0.09 2.79; O -1.28 -0.12 -2.56; O 1.71 -1.22 -2.07; In -0.15 2.90 -0.92; O 2.79 -1.01 1.08; O -2.92 0.03 1.51; O 0.40 -2.78 1.86; O -2.20 2.38 -0.93", "H's_wavenumbers_cm⁻¹": [1566, 828, 597], "formation_energy_eV": {"r²SCAN": 3.29, "HSE06": 3.29, "DD-PBE0": 3.63, "HISS": 3.89, "HSE06, relaxed": 3.35}, "of_which_the_images'_correction_in_r²SCAN_eV": 0.1, "a_lower_form_one_hop_away": {"hop": "from H on metal to a hydroxyl", "barrier_in_r²SCAN_eV": 1.31, "formation_energy_eV": {"r²SCAN": 3.11, "HSE06": 2.99, "DD-PBE0": 3.34, "HISS": 3.71, "HSE06, relaxed": 3.05}}, "to_add_for_a_free_energy_eV": {"for its H, against 0.05 bar of H₂": {"250 °C": 0.42}, "note": "Those two gases can't be in equilibrium together. In H₂, water sets a far lower potential for O, which wasn't calculated."}}, {"charge": "0", "starting_structures": "8, of which 7 gave electrons to the conduction band", "hydrogen_is": "H on metal", "hydrogen": [{"nearest_O_Å": 2.616, "its_metals": "Ga at 1.66 Å (3 O), In at 2.03 Å (5 O)", "Bader_charge_e": -0.48}], "trapped_electrons": {"of_the_highest_filled_level": "Ga with 3 O has 22% (and gains 0.41 e), Zn with 4 O has 18% (and gains 0.26 e)", "closest_of_those_metals": "Ga–Zn at 2.57 Å, against 3.03 in the perfect film"}, "from_the_chosen_site_Å": 0.49, "film's_change": {"furthest_move": "O by 1.51 Å", "move_over_0.5_Å": "4 O and 1 Ga", "bonds_broken": "1 Ga–O and 1 Zn–O", "bonds_made": "1 In–O and 1 Zn–O"}, "trapped_electrons'_Kohn–Sham_level_eV": {"r²SCAN": -0.28, "HSE06": -0.88, "DD-PBE0": -1.6, "HISS": -1.54}, "formation_energy_eV": {"r²SCAN": 5.89, "HSE06": 5.8, "DD-PBE0": 5.82, "HISS": 6.11}}, {"charge": "−1", "starting_structures": "119, of which 88 gave electrons to the conduction band, 8 trapped their charge elsewhere in the film and 1 went to another place or bonding", "hydrogen_is": "H on metal", "hydrogen": [{"nearest_O_Å": 2.624, "its_metals": "Zn at 1.67 Å (3 O), In at 1.85 Å (4 O)", "Bader_charge_e": -0.46}], "trapped_electrons": {"of_the_highest_filled_level": "Ga with 3 O has 17% (and gains 0.58 e), In with 4 O has 17% (and gains 0.63 e)", "closest_of_those_metals": "Ga–In at 2.67 Å, against 3.46 in the perfect film"}, "from_the_chosen_site_Å": 1.4, "film's_change": {"furthest_move": "O by 0.92 Å", "move_over_0.5_Å": "10 O, 4 In, 1 Ga and 1 Zn", "bonds_broken": "6 In–O, 1 Ga–O and 1 Zn–O", "bonds_made": "6 In–O, 2 Ga–O and 1 Zn–O"}, "atoms_within_3.5_Å_xyz": "H 0.00 0.00 0.00; Zn 1.09 -0.75 1.02; In -0.70 1.07 -1.33; O 0.26 -0.21 -2.60; O 1.81 0.83 1.83; O -0.34 2.71 -0.07; O -0.25 -1.53 2.30; O -2.24 0.92 1.58; Ga -0.32 -1.91 -2.18; In -1.39 -2.56 0.18; Zn 1.37 2.57 1.25; O 1.91 -2.48 0.66; Ga -1.44 2.51 1.41; O -2.79 0.61 -1.53; Zn -1.52 -0.23 3.00", "H's_wavenumbers_cm⁻¹": [1763, 676, 543], "trapped_electrons'_Kohn–Sham_level_eV": {"r²SCAN": -0.63, "HSE06": -1.27, "DD-PBE0": -1.99, "HISS": -1.89, "HSE06, relaxed": -1.35}, "formation_energy_eV": {"r²SCAN": 5.11, "HSE06": 4.7, "DD-PBE0": 4.38, "HISS": 4.6, "HSE06, relaxed": 4.65}, "of_which_the_images'_correction_in_r²SCAN_eV": 0.09, "to_add_for_a_free_energy_eV": {"note": "Those two gases can't be in equilibrium together. In H₂, water sets a far lower potential for O, which wasn't calculated."}}], "level_(+1/−1)_from_the_conduction_edge_eV": {"r²SCAN": 0.91, "HSE06": 0.7, "DD-PBE0": 0.37, "HISS": 0.35, "HSE06, relaxed": 0.65}, "that_level_with_the_lower_forms_one_hop_away_eV": {"r²SCAN": 1.0, "HSE06": 0.85, "DD-PBE0": 0.52, "HISS": 0.44, "HSE06, relaxed": 0.8}, "stable_charge_at_the_conduction_edge,_before_any_hop": {"r²SCAN": "+1", "HSE06": "+1", "DD-PBE0": "+1", "HISS": "+1", "HSE06, relaxed": "+1"}, "those_methods_agree_on_it": true, "notes": ["At charge 0, in relaxed HSE06, the electrons lie in the conduction band, so there is no value.", "At charge 0, in r²SCAN, the highest filled level lies over the conduction edge or within 0.6 eV of it, so in a larger cell the band may take its electrons.", "At charge 0, the program warns of unconfirmed_state in r²SCAN, HSE06, DD-PBE0 and HISS.", "At charge 0, the program warns of gap_may_close in relaxed HSE06.", "At charge 0, relaxing in HSE06 led to another structure, with a move of 1.5 Å, so that has no value.", "At charge −1, a start in which the vacancy or its H went to another place or bonding lay 0.1 eV lower in the search."], "note_on_the_runs": "A run of rough relaxations has up to four, with the time of all and the steps of the longest.", "run_times": ["rough r²SCAN relaxations of a search, in our DFT code, 14 runs (174 atoms): 54 to 412 s each on 8 vCPUs (AMD EPYC, Intel Xeon).", "relaxations with a learned potential, and not DFT, 2 runs (174 atoms): 3 to 10 s each on one shared H100.", "rough r²SCAN relaxations of a search, in our DFT code, 64 runs (174 atoms): 160 to 2,848 s each on 4 vCPUs (AMD EPYC, AMD EPYC 9755, Intel Xeon).", "r²SCAN relaxation and single point, in our DFT code, 5 runs (174 atoms): 290 to 2,013 s each on 8 vCPUs (AMD EPYC, AMD EPYC 9755, Intel Xeon).", "single points in HSE06, DD-PBE0, HISS, with the search for lower states, in our DFT code, 3 runs (174 atoms): 41 to 194 s each on one H100.", "HSE06 relaxation and single point, in our DFT code, 3 runs (174 atoms): 24 to 63 s each on one H100.", "single points in HSE06, DD-PBE0, HISS, with the search for lower states, in our DFT code, 2 runs (174 atoms): 40 to 41 s each on one H200.", "HSE06 relaxation and single point, in our DFT code, 2 runs (174 atoms): 28 to 30 s each on one H200.", "r²SCAN force constants by finite differences, in our DFT code, 3 runs (174 atoms): 245 to 336 s each on 8 vCPUs (AMD EPYC, AMD EPYC 9755).", "the molecule O₂ in each method, in our DFT code (2 atoms): 58 s on one H200.", "the molecule H₂ in each method, in our DFT code (2 atoms): 136 s on one H200.", "single points in r²SCAN, HSE06, DD-PBE0, HISS, with the search for lower states, in our DFT code (174 atoms): 136 s on one H200.", "single points in HSE06, with the search for lower states, in our DFT code (174 atoms): 39 s on one H200."]}